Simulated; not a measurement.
{"formula": "CsPrHgSe3", "space_group": "Cmcm", "property": "electric field gradients and quadrupole couplings", "method": {"name": "r²SCAN+rVV10", "program": "our DFT code", "known_error": "These runs use's own PAW data, which differ from the ground state's."}, "notes": ["The gradients are for atoms at rest. Vzz is the tensor's principal value of largest size. A coupling is the size of eQVzz/h, for the isotope's tabulated quadrupole moment Q (Stone, IAEA, INDC(NDS)-0833, 2021). A site's number counts its element's sites in the structure's order.", "Spin–orbit coupling is left out, which can move the gradients at and beside Hg. In our tests it moved some heavy elements' by next to nothing, and Bi's in Bi₂Se₃ by over half.", "We haven't compared a gradient at Hg with measurement, so the known error doesn't cover it.", "Any hyperfine field from the 4f moments of Pr is left out.", "The remaining notes are on the crystal's structure and ground state.", "Pr is calculated as trivalent, with its 4f electrons held in the core, so their moment and levels are left out. Its PAW file is pslibrary's, regenerated with an added f projector that was set by agreement with VASP.", "The gap in r²SCAN+rVV10 is typically 20 to 30% too narrow, by our tests.", "With spin–orbit coupling a gap in r²SCAN+rVV10 is usually too narrow, so it needn't be nearer the real one than the gap without.", "The ground state's values with spin–orbit coupling are our DFT code's without it, plus the changes that VASP finds in r²SCAN, since our DFT code can't add it with our PAW files that hold 4f electrons in the core."], "caution": "The crystal's structure or ground state is in some doubt; see the notes after the results.", "structure": {"cell": {"a": 4.367, "b": 15.758, "c": 11.336}, "sites": [["Cs", "4c", 0, 0.2569, 0.25], ["Pr", "4a", 0, 0, 0], ["Hg", "4c", 0, 0.5458, 0.25], ["Se", "4c", 0, 0.9376, 0.25], ["Se", "8f", 0, 0.3733, 0.549]], "relaxed_in": "r²SCAN+rVV10", "starting_structure": "a measured one from the Crystallography Open Database"}, "values": {"sites": {"Cs": {"Vzz_1e21_V_per_m2": 3.51, "asymmetry": 0.0, "isotope": "133Cs", "quadrupole_coupling_size_MHz": 0.291, "highest_NQR_line_MHz": 0.062}, "Pr": {"Vzz_1e21_V_per_m2": null}, "Hg": {"Vzz_1e21_V_per_m2": -19.2, "asymmetry": 0.28, "Vzz_axis": "along c", "isotope": "201Hg", "quadrupole_coupling_size_MHz": 180, "highest_NQR_line_MHz": 90.9}, "Se1": {"Vzz_1e21_V_per_m2": -15.2, "asymmetry": 0.77}, "Se2": {"Vzz_1e21_V_per_m2": 27.3, "asymmetry": 0.02}}}, "ground_state": {"method": "r²SCAN+rVV10", "program": "our DFT code", "energy_above_hull_meV_per_atom": 0, "magnetic_order_without_4f_moments": "none"}, "notes_on_the_results": {"notes": ["In 10²¹ V/m², Vzz comes out as +4.99 (asymmetry 0.35) at Pr. That isn't given as a value, since the 4f electrons are frozen as a round shell, which leaves out their own gradient.", "The remaining notes are on the crystal's structure and ground state.", "The ground state's band edges weren't searched for again with spin–orbit coupling, so its gap with that may be too wide."]}, "run_times": {"this_property": ["Our DFT code, r²SCAN+rVV10 single point with electric field gradients (12 atoms, 120 k-points): 37 s on 4 vCPUs (Intel Xeon)."]}}